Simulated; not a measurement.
{"formula": "EuGd2O4", "space_group": "Fd-3m", "property": "relaxed structure and formation energy", "method": {"name": "r²SCAN", "program": "dft", "known_error": "On oxides and halides in our tests, it missed measured formation enthalpies by 0.07 eV per atom and volumes by 1% on average. Its competing phases and elements may have used any of our builds. Put on one zero, their energies agreed within 0.13 meV per atom in nine of ten, but about one magnetic run in fifty ended in another state."}, "notes": ["A learned potential took the relaxation's first steps, and DFT finished it. No distortion of lower symmetry was looked for, except any that an order of spins or orbitals brings, so the crystal may be unstable against one.", "The hull is built from a list of measured and predicted phases of these elements, in the same method. Most of those were relaxed by a learned potential and then loosely by DFT, which in a few left the potential's cell as it was.", "r²SCAN can make the volume of a compound of divalent Eu 5% too small.", "r²SCAN can choose the wrong magnetic order, or give one to a crystal that really has none."], "caution": "Some of these results are doubtful; see the notes after them.", "values": {"formation_energy_eV_per_atom": -3.488, "energy_above_hull_meV_per_atom": 36, "cohesive_energy_eV_per_atom": 6.57, "band_gap_eV": 0.75, "gap_is_direct": false, "least_direct_gap_eV": 0.81, "density_g_per_cm3": 7.35, "volume_Å3_per_atom": 17.13, "magnetic_order": "antiferromagnetic", "kind_of_order_is_decided_in_this_method": false, "net_moment_μB_per_formula_unit": 0.0, "dimensions_of_bonding": 3, "is_polar": false, "nearest_neighbours_Å": {"Gd–O": 2.33, "Eu–O": 2.39}, "neighbours": {"Eu": "4 O at 2.39 Å [EuO₄ tetrahedron]", "Gd": "6 O at 2.33 Å [GdO₆ octahedron, angles 83 to 97°]", "O": "3 Gd at 2.33 Å and 1 Eu at 2.39 Å"}, "shortest_distances_of_other_pairs_Å": {"Gd–Gd": 3.49}, "lowest_mixture_of_other_formulas": [{"formula": "Gd2O3", "space_group": "Ia-3", "share_of_atoms": 0.714, "formation_energy_eV_per_atom": -3.722, "structure_is_from": "the Materials Project"}, {"formula": "EuO", "space_group": "Fm-3m", "share_of_atoms": 0.286, "formation_energy_eV_per_atom": -3.03, "structure_is_from": "the Materials Project"}], "energy_above_that_mixture_meV_per_atom": 36}, "measured": ["Measured on EuGd2O4 (Pnma): saturation moment per atom 3 μB (powder, in a saturating field, DC magnetization down to 2 K)."], "structure": {"origin_choice": 2, "cell": {"a": 9.862}, "sites": [["Eu", "8a", 0.125, 0.125, 0.125], ["Gd", "16d", 0.5, 0.5, 0.5], ["O", "32e", 0.2647, 0.2647, 0.2647]], "relaxed_in": "r²SCAN", "before_relaxation": {"source": "a calculated one from the Open Quantum Materials Database", "space_group": "Fd-3m", "origin_choice": 2, "cell": {"a": 9.753}, "sites": [["Eu", "8a", 0.125, 0.125, 0.125], ["Gd", "16d", 0.5, 0.5, 0.5], ["O", "32e", 0.2635, 0.2635, 0.2635]]}}, "notes_on_the_results": {"notes": ["Through its 4 O, Eu shares corners with 12 Gd. Through its 6 O, Gd shares edges with 6 Gd, and corners with 6 Eu.", "The formation energy is relative to distorted bcc Eu (antiferromagnetic in r²SCAN), ferromagnetic hcp Gd and O₂ molecules.", "Another structure of this formula, one built by analogy with a form of EuY₂O₄, in space group Pnma, lies 12 meV per atom below the crystal. That structure has a formation energy of −3.500 eV per atom and 14.9 Å³ per atom, and is listed with 28 atoms in its primitive cell. On its own mesh of k-points, that structure's gap is 0.3 eV in r²SCAN (a full calculation may find another magnetic order, and a gap that differs by about 1 eV).", "The relaxed crystal is itself among the listed phases, one built by analogy with a form of EuY₂O₄.", "The magnetic order is undecided, since the lowest states are too close to rank with confidence.", "The gap depends on the order: in r²SCAN and on the same k-points, another state, with a net moment of 7.0 μB per formula unit, has a gap that is 0.15 eV narrower.", "The band gap is indirect, from L to Γ. The least direct gap lies at Γ. r²SCAN puts europium's filled 4f states too high, so the real gap may be much wider than r²SCAN's."]}, "run_times": {"relaxation_and_ground_state": ["The learned potential PET-OMat, first guess at the structure, which DFT may not use (14 atoms): 6 s on 4 vCPUs (AMD EPYC).", "r²SCAN single point, 11 runs (14 atoms, spin-polarised): from 17 s to 59 s (both of those: 5×5×5 k-mesh, light settings) on 4 vCPUs (Intel Xeon), summing to 5.6 min.", "r²SCAN single point, 4 runs (spin-polarised): from 22 s to 36 s (both of those: 14 atoms, 6×6×6 k-mesh) on 16 vCPUs (Intel Xeon), summing to 1.9 min.", "r²SCAN relaxation (14 atoms, 5×5×5 k-mesh, spin-polarised, 5 steps): 12 s on 16 vCPUs (Intel Xeon).", "r²SCAN single point with band energies, 2 runs (14 atoms, 6×6×6 k-mesh, spin-polarised): 46 s (bands at 50 k-points) and 65 s (bands at 95 k-points) on 16 vCPUs (Intel Xeon).", "Together these used 86 vCPU-minutes."]}}